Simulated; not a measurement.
{"formula": "Na4CdSi2Se6", "space_group": "C2", "property": "relaxed structure and formation energy", "method": {"name": "r²SCAN", "program": "dft", "known_error": "On compounds other than oxides and halides in our tests, it missed measured formation enthalpies by 0.06 eV per atom and volumes by 1.6% on average. Its competing phases and elements may have used any of our builds. Put on one zero, their energies agreed within 0.13 meV per atom in nine of ten, but about one magnetic run in fifty ended in another state."}, "notes": ["A learned potential took the relaxation's first steps, and DFT finished it. No distortion of lower symmetry was looked for, except any that an order of spins or orbitals brings, so the crystal may be unstable against one.", "The hull is built from a list of measured and predicted phases of these elements, in the same method. Most of those were relaxed by a learned potential and then loosely by DFT, which in a few left the potential's cell as it was.", "A label such as Na1 counts that element's sites, in the structure's order.", "The formation energy is relative to bcc Na, hcp Cd, diamond Si and trigonal Se.", "Our list of phases has no other structure of this formula, so none was compared.", "The gap in r²SCAN is typically 20 to 30% too narrow, by our tests."], "values": {"formation_energy_eV_per_atom": -1.014, "energy_above_hull_meV_per_atom": 0, "cohesive_energy_eV_per_atom": 3.31, "band_gap_eV": 2.8, "gap_is_direct": false, "least_direct_gap_eV": 2.91, "density_g_per_cm3": 3.89, "volume_Å3_per_atom": 24.09, "magnetic_order": "none", "dimensions_of_bonding": 3, "is_polar": true, "nearest_neighbours_Å": {"Si–Se": 2.27, "Cd–Se": 2.81, "Na–Se": 2.9}, "neighbours": {"Na1 and Na2": "6 Se at 2.96 to 3.19 Å [NaSe₆ octahedron, angles 80 to 105°]", "Na3 and Na4": "6 Se at 2.90 to 3.11 Å [NaSe₆ octahedron, angles 78 to 103°]", "Cd": "6 Se (2 at 2.81, 2 at 2.91 and 2 at 2.92 Å) [CdSe₆ octahedron, angles 79 to 98°]", "Si": "3 Se (1 at 2.27, 1 at 2.28 and 1 at 2.30 Å) and 1 Si at 2.33 Å [SiSe₃, with angles of 109, 111 and 113°]", "Se1, Se2 and Se3": "1 Si at 2.27 to 2.30 Å, 1 Cd at 2.81 to 2.92 Å and 4 Na at 2.90 to 3.19 Å"}, "shortest_distances_of_other_pairs_Å": {"Na–Si": 3.48, "Cd–Si": 3.54, "Na–Na": 3.73}, "lowest_mixture_of_other_formulas": [{"formula": "Na4Si2Se5", "space_group": "P-1", "share_of_atoms": 0.846, "formation_energy_eV_per_atom": -1.056, "structure_is_by_analogy": true}, {"formula": "CdSe", "space_group": "P6_3mc", "share_of_atoms": 0.154, "formation_energy_eV_per_atom": -0.765, "structure_is_from": "the Materials Project"}], "energy_above_that_mixture_meV_per_atom": -3}, "structure": {"cell": {"a": 7.761, "b": 11.962, "c": 7.052, "beta": 106.95}, "sites": [["Na", "2a", 0, 0, 0], ["Na", "2a", 0, 0.3117, 0], ["Na", "2a", 0, 0.6449, 0], ["Na", "2b", 0, 0.4702, 0.5], ["Cd", "2b", 0, 0.8333, 0.5], ["Si", "4c", 0.1567, 0.1521, 0.5546], ["Se", "4c", 0.2353, 0.991, 0.7372], ["Se", "4c", 0.2401, 0.8055, 0.2546], ["Se", "4c", 0.2403, 0.6588, 0.7159]], "relaxed_in": "r²SCAN", "before_relaxation": {"source": "a guess, made by putting other elements into another crystal's structure, and relaxing or resizing it with learned potentials", "space_group": "C2", "cell": {"a": 7.729, "b": 11.965, "c": 7.064, "beta": 106.96}, "sites": [["Na", "2a", 0, 0, 0], ["Na", "2a", 0, 0.3146, 0], ["Na", "2a", 0, 0.645, 0], ["Na", "2b", 0, 0.4706, 0.5], ["Cd", "2b", 0, 0.8312, 0.5], ["Si", "4c", 0.1571, 0.152, 0.5546], ["Se", "4c", 0.2351, 0.9907, 0.7364], ["Se", "4c", 0.2393, 0.8058, 0.255], ["Se", "4c", 0.2396, 0.6593, 0.7161]]}}, "notes_on_the_results": {"notes": ["Through their 6 Se, Na1 and Na2 each share edges with 8 Na and 2 Cd, and corners with 2 Na (Na–Se–Na 168 to 175°), 2 Cd and 6 Si. Through its 6 Se, Na3 shares edges with 8 Na, 2 Cd and 2 Si, and corners with 2 Na (Na–Se–Na 177°), 2 Cd and 2 Si. Through its 6 Se, Na4 shares edges with 6 Na, 3 Cd and 2 Si, and corners with 6 Na (Na–Se–Na 168 to 177°) and 2 Si. Through its 6 Se, Cd shares edges with 9 Na and 2 Si, and corners with 6 Na and 2 Si. Through its 3 Se, Si shares edges with 2 Na and 1 Cd, and corners with 8 Na and 1 Cd.", "The relaxed crystal is itself among the listed phases, one built by analogy with a form of Na₄MgSi₂Se₆.", "No moments survive from a start with parallel spins.", "The band gap is indirect, from a point near k = (0.39, 0, 0.38) to Γ. The least direct gap lies at a point near k = (0.36, 1, −0.35). Here k is in the reciprocal axes of the conventional cell."]}, "run_times": {"relaxation_and_ground_state": ["The learned potential PET-MAD, first guess at the structure, which DFT may not use (13 atoms): 20 s on 4 vCPUs (AMD EPYC).", "r²SCAN single point (13 atoms, 30 k-points, spin-polarised): 49 s on 4 vCPUs (Intel Xeon).", "r²SCAN single point (13 atoms, 150 k-points): 18 s on 16 vCPUs (Intel Xeon).", "r²SCAN relaxation (13 atoms, 30 k-points, 5 steps): 44 s on 4 vCPUs (Intel Xeon).", "r²SCAN single point with band energies, 2 runs (13 atoms, 30 k-points): 10 s (bands at 48 k-points) and 12 s (bands at 77 k-points) on 16 vCPUs (AMD EPYC).", "Together these used 18 vCPU-minutes."]}}